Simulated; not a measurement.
{"formula": "MnRh12Ir3", "space_group": "P4/mmm", "property": "relaxed structure and formation energy", "method": {"name": "r²SCAN", "program": "dft", "known_error": "On magnetic metals in our tests, it missed measured formation enthalpies by 0.08 eV per atom and volumes by 2% on average. Its competing phases and elements may have used any of our builds. Put on one zero, their energies agreed within 0.13 meV per atom in nine of ten, but about one magnetic run in fifty ended in another state."}, "notes": ["A learned potential took the relaxation's first steps, and DFT finished it. No distortion of lower symmetry was looked for, except any that an order of spins or orbitals brings, so the crystal may be unstable against one.", "The values with spin–orbit coupling rest on a further run, with no atom moved and the spins started along c. All the others leave it out.", "The hull is built from a list of measured and predicted phases of these elements, in the same method. Most of those were relaxed by a learned potential and then loosely by DFT, which in a few left the potential's cell as it was.", "In our tests the cohesive energies of 22 transition metals missed by 0.4 eV per atom on average, and a compound carries its elements' errors in proportion.", "The states at the Fermi level are averaged over about 0.1 eV.", "A label such as Rh1 counts that element's sites, in the structure's order.", "The formation energy is relative to antiferromagnetic δ-Mn (lower in r²SCAN than its usual form), fcc Rh and fcc Ir.", "Our list of phases has no other structure of this formula, so none was compared.", "r²SCAN can give a metal moments that are too large, or that the real one lacks, and can choose the wrong order."], "values": {"formation_energy_eV_per_atom": -0.063, "energy_above_hull_meV_per_atom": 15, "cohesive_energy_eV_per_atom": 5.68, "band_gap_eV": 0.0, "states_at_fermi_level_per_eV_per_atom": 1.07, "unenhanced_sommerfeld_coefficient_mJ_per_K2_per_mol_of_atoms": 2.52, "density_g_per_cm3": 14.02, "volume_Å3_per_atom": 13.82, "magnetic_order": "antiferromagnetic", "kind_of_order_is_decided_in_this_method": true, "net_moment_μB_per_formula_unit": 0.0, "formation_energy_with_spin_orbit_eV_per_atom": -0.069, "band_gap_with_spin_orbit_eV": 0.0, "states_at_fermi_level_with_spin_orbit_per_eV_per_atom": 1.08, "dimensions_of_bonding": 3, "is_polar": false, "nearest_neighbours_Å": {"Rh–Ir": 2.68, "Rh–Rh": 2.68, "Mn–Rh": 2.69}, "neighbours": {"Mn": "12 Rh (4 at 2.69 and 8 at 2.71 Å) [cuboctahedron]", "Rh1": "4 Mn at 2.69 Å and 8 Rh at 2.71 Å [cuboctahedron]", "Rh2, Rh3 and Rh5": "4 Ir at 2.69 to 2.70 Å and 8 Rh at 2.68 to 2.70 Å [cuboctahedron]", "Rh4": "2 Ir at 2.68 Å, 8 Rh (2 at 2.68, 4 at 2.69 and 2 at 2.71 Å) and 2 Mn at 2.71 Å [cuboctahedron]", "Ir1 and Ir2": "12 Rh at 2.68 to 2.70 Å [cuboctahedron]"}, "shortest_distances_of_other_pairs_Å": {"Mn–Mn": 3.81, "Ir–Ir": 3.81, "Mn–Ir": 3.81}, "lowest_mixture_of_other_formulas": [{"formula": "Rh2Ir", "space_group": "Immm", "share_of_atoms": 0.542, "formation_energy_eV_per_atom": -0.025, "structure_is_from": "Alexandria"}, {"formula": "MnRh7", "space_group": "Fm-3m", "share_of_atoms": 0.444, "formation_energy_eV_per_atom": -0.129, "structure_is_by_analogy": true}, {"formula": "MnIr", "space_group": "P4/mmm", "share_of_atoms": 0.014, "formation_energy_eV_per_atom": -0.471, "structure_is_by_analogy": true}], "energy_above_that_mixture_meV_per_atom": 15}, "structure": {"cell": {"a": 3.807, "c": 15.255}, "sites": [["Mn", "1a", 0, 0, 0], ["Rh", "1c", 0.5, 0.5, 0], ["Rh", "1d", 0.5, 0.5, 0.5], ["Rh", "2h", 0.5, 0.5, 0.2504], ["Rh", "4i", 0, 0.5, 0.1263], ["Rh", "4i", 0, 0.5, 0.3748], ["Ir", "1b", 0, 0, 0.5], ["Ir", "2g", 0, 0, 0.25]], "relaxed_in": "r²SCAN", "before_relaxation": {"source": "a calculated one from the Alexandria database", "space_group": "P4/mmm", "cell": {"a": 3.842, "c": 15.359}, "sites": [["Mn", "1a", 0, 0, 0], ["Rh", "1c", 0.5, 0.5, 0], ["Rh", "1d", 0.5, 0.5, 0.5], ["Rh", "2h", 0.5, 0.5, 0.2493], ["Rh", "4i", 0, 0.5, 0.1246], ["Rh", "4i", 0, 0.5, 0.3744], ["Ir", "1b", 0, 0, 0.5], ["Ir", "2g", 0, 0, 0.2497]]}}, "run_times": {"relaxation_and_ground_state": ["The learned potential PET-OMat, first guess at the structure, which DFT may not use (16 atoms): 9 s on 4 vCPUs (Intel Xeon).", "r²SCAN single point, 2 runs (16 atoms, spin-polarised): 17 s (36 k-points) and 48 s (200 k-points, light settings) on 4 vCPUs (Intel Xeon).", "r²SCAN single point, 11 runs (spin-polarised): from 11 s (16 atoms, 324 k-points, light settings) to 2.5 min (32 atoms, 648 k-points) on 16 vCPUs, summing to 8.6 min.", "r²SCAN relaxation, 2 runs (16 atoms, spin-polarised): 31 s (196 k-points, 5 steps) and 68 s (1,296 k-points, 3 steps) on 16 vCPUs (Intel Xeon).", "r²SCAN single point with band energies (32 atoms, 648 k-points, bands at 77 k-points, spin-polarised): 2.6 min on 16 vCPUs (Intel Xeon).", "r²SCAN single point with density of states (32 atoms, 64 k-points, 512-point k-mesh for the density of states, spin-polarised): 84 s on 16 vCPUs (Intel Xeon).", "r²SCAN+SOC single point with density of states (32 atoms, 64 k-points, 512-point k-mesh for the density of states): 4.4 min on 16 vCPUs (Intel Xeon).", "Together these used 5.1 vCPU-hours."]}}